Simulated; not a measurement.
{"formula": "BaLaAlTe4", "space_group": "P2_1/m", "property": "surface energy and band edges", "of": {"face": "(0 1 0)", "termination": "Te, with BaLaAlTe2 at 1.97 Å beneath it as cut"}, "method": {"name": "r²SCAN+rVV10 on a slab, with HSE06 for the band edges that are marked so", "program": "dft", "known_error": "In our tests on ten faces, ionisation energies were on average 0.4 eV off in HSE06 and 0.8 in r²SCAN, and up to 1.1 and 1.7 too low (MgO), and seven faces' affinities 0.3 and 0.4 eV off on average, and up to 0.9 and 1.2; the surface energy is untested."}, "notes": ["The cut isn't flat, but goes round some atoms.", "The cut breaks 6.1 Ba–Te (3.56 to 3.98 Å) and 3.0 La–Te (3.31 Å) bonds per nm², besides 3.0 La–Te (4.02 Å) contacts, for the two new faces together.", "The slab is bare and stoichiometric. A learned potential (PET-OMat) chose its cut and starting positions, from which r²SCAN+rVV10 relaxed it, with its middle held. A reconstruction may have been missed.", "The remaining notes are on the crystal's structure and ground state.", "Without spin–orbit coupling, a narrow gap in r²SCAN+rVV10 of a compound of Sb, Te, Hg or Tl can be too wide as well as too narrow.", "With spin–orbit coupling a gap in r²SCAN+rVV10 is usually too narrow, so it needn't be nearer the real one than the gap without."], "caution": "Some of these results are doubtful; see the notes after them.", "values": {"surface_energy_J_per_m2": null, "ionisation_energy_eV": 5.15, "electron_affinity_eV": 4.18, "ionisation_energy_hse06_eV": 5.32, "electron_affinity_hse06_eV": 4.08, "gap_at_face_eV": 0.98, "tensile_surface_stress_averaged_over_directions_N_per_m": -0.2, "outer_atoms_move_out_from_slab_middle_A": {"Te": -0.17}}, "structure": {"cell": {"a": 7.41, "b": 7.55, "c": 9.307, "beta": 107.71}, "sites": [["Ba", "2e", 0.2405, 0.25, 0.0587], ["La", "2e", 0.2339, 0.25, 0.558], ["Al", "2e", 0.7724, 0.25, 0.684], ["Te", "2e", 0.5703, 0.25, 0.4046], ["Te", "2e", 0.5831, 0.25, 0.8756], ["Te", "4f", 0.0126, 0.5108, 0.7342]], "relaxed_in": "r²SCAN+rVV10", "starting_structure": "a calculated one from the Alexandria database", "slab": {"atoms": 42, "thickness_A": 22.7, "surface_cell": {"a": 7.41, "b": 9.31, "gamma": 72.3}}}, "ground_state": {"method": "r²SCAN+rVV10", "program": "dft", "energy_above_hull_meV_per_atom": 40, "magnetic_order": "none"}, "notes_on_the_results": {"notes": ["Relaxed in a learned potential, the crystal would itself distort in this face's cell. That may have lowered the surface energy by up to 0.05 J/m², so it isn't given as a value. The slab's free planes may have distorted too, so its other values are less sure.", "The values leave out spin–orbit coupling, which takes the crystal's gap from 0.98 to 0.85 eV, and can move both band edges."]}, "run_times": {"this_property": ["The learned potential PET-OMat, first guess at the structure, which DFT may not use (14 atoms): 9 s on 4 vCPUs (AMD EPYC).", "The learned potential PET-OMat, screening and relaxations of candidate slabs, 3 runs (at most 128 atoms): from 50 s (1 face) to 5.0 min (13 faces) on 16 vCPUs (AMD EPYC), summing to 7.0 min.", "r²SCAN+rVV10 relaxation in a fixed cell, 6 runs (cell with vacuum): from 21 s (28 atoms, 6 k-points, 5 steps) to 52 s (42 atoms, 6 k-points, 6 steps) on 16 vCPUs, summing to 3.5 min.", "r²SCAN+rVV10 single point, 8 runs (cell with vacuum): from 9 s (28 atoms, 9 k-points) to 32 s (42 atoms, 6 k-points) on 16 vCPUs, summing to 2.2 min.", "r²SCAN+rVV10 single point, 4 runs: from 15 s (14 atoms, 3×3×3 k-mesh) to 41 s (28 atoms, 4 k-points, cell with vacuum) on 4 vCPUs (Intel Xeon), summing to 1.7 min.", "r²SCAN+rVV10 single point with band energies, 3 runs (42 atoms, cell with vacuum): from 57 s (9 k-points, bands at 17 k-points) to 98 s (6 k-points, bands at 17 k-points) on 16 vCPUs (Intel Xeon), summing to 3.9 min.", "r²SCAN+rVV10 single point with band energies, 2 runs (14 atoms, bands at 1 k-point): 18 s (20 k-points) and 21 s (30 k-points) on 4 vCPUs (Intel Xeon).", "HSE06 single point with band energies (14 atoms, 30 k-points, bands at 2 k-points): 28 s on 32 vCPUs (Intel Xeon).", "HSE06 single point, 3 runs (28 atoms, 4 k-points, cell with vacuum): 38 to 47 s each on 16 vCPUs (AMD EPYC), summing to 2.1 min.", "Together these used 5.4 vCPU-hours.", "These runs were for 3 cuts of its faces together."]}}